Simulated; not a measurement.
{"formula": "MgAl10O16", "space_group": "R3m", "property": "Seebeck coefficient against doping and temperature", "of": {"carriers": "electrons"}, "method": {"name": "Boltzmann equation at a constant relaxation time, on r²SCAN's bands with spin–orbit coupling", "program": "The DFT code and BoltzTraP2 26.3.1", "known_error": "In our only tests with gaps over 1 eV in r²SCAN, on three oxides and TiCoSb, whose gaps reach 2.2 eV, it fell short of all 14 measured coefficients, typically by a third. Our checks add no k-points between the lines that a note describes, so a value can occasionally be off by several times what they show, above all where many bands cross near an edge, as in a supercell."}, "notes": ["But for a few atoms, the crystal's cell is nearly 2 copies of a smaller one. The smaller cell's bands and phonon branches are folded into this one's zone, so a gap may be direct, or a state or mode lie at Γ, only by that folding.", "Each mass is that of one parabolic band with as many electrons and the same conductivity or Seebeck coefficient.", "The values without an axis are for grains of all orientations side by side.", "While one sign of carrier conducts, the coefficient depends on how the relaxation time changes with energy, and not on its length. The second set of values has scattering in proportion to the density of states, which in doped crystals missed measurements by more, nearly always falling short, and sometimes had the wrong sign.", "The highest power factor is sought among the dopings of 10¹⁷ to 10²¹ per cm³ that give the coefficient the carriers' own sign, and leave the Fermi level within 0.5 eV of the gap.", "Doping only moves the Fermi level in the static crystal's bands, which is crude at 10²¹ per cm³. Phonon drag and polarons are left out, and whether the crystal can be so doped or so heated isn't calculated.", "The remaining notes are on the crystal's structure and ground state.", "The gap in r²SCAN is typically 20 to 30% too narrow, by our tests."], "caution": "Some of these results are doubtful; see the notes after them.", "values": {"net_doping_per_cm3": [1e+18, 1e+19, 1e+20, 1e+21], "seebeck_coefficient_microvolt_per_K": {"300 K": [-378, -189, -57, null], "600 K": [-468, -273, -106, null], "900 K": [-521, -325, -145, null]}, "seebeck_coefficient_with_scattering_by_density_of_states_microvolt_per_K": {"300 K": [-333, -150, -35, null], "600 K": [-420, -228, -71, null], "900 K": [-471, -276, -103, null]}, "seebeck_coefficient_by_axis_microvolt_per_K": {"a": {"300 K": [-378, -190, -57, null], "600 K": [-468, -274, -107, null], "900 K": [-522, -326, -146, null]}, "c": {"300 K": [-377, -189, -56, null], "600 K": [-467, -272, -105, null], "900 K": [-519, -323, -142, null]}}, "conductivity_over_relaxation_time_1e18_per_ohm_m_s": {"300 K": [0.068, 0.68, 6.4, null], "600 K": [0.066, 0.66, 6.3, null], "900 K": [0.064, 0.64, 6.2, null]}, "conductivity_over_relaxation_time_by_axis_1e18_per_ohm_m_s": {"a": {"300 K": [0.069, 0.68, 6.5, null], "600 K": [0.067, 0.67, 6.4, null], "900 K": [0.065, 0.65, 6.3, null]}, "c": {"300 K": [0.067, 0.66, 6.3, null], "600 K": [0.065, 0.64, 6.1, null], "900 K": [0.062, 0.62, 5.9, null]}}, "fermi_level_above_the_conduction_band_bottom_eV": {"300 K": [-0.05, 0.02, 0.18, null], "600 K": [-0.15, -0.02, 0.17, null], "900 K": [-0.28, -0.09, 0.15, null]}, "conductivity_mass_in_electron_masses": {"300 K": [0.41, 0.42, 0.44, null], "600 K": [0.43, 0.43, 0.45, null], "900 K": [0.44, 0.44, 0.46, null]}, "seebeck_mass_in_electron_masses": {"300 K": [0.41, 0.41, 0.41, null], "600 K": [0.41, 0.41, 0.42, null], "900 K": [0.41, 0.41, 0.42, null]}, "highest_power_factor_over_relaxation_time_1e10_W_per_m_K2_s": {"300 K": 2.6, "600 K": 7.3, "900 K": 13}, "doping_at_that_power_factor_per_cm3": {"300 K": 2e+19, "600 K": 6e+19, "900 K": 1e+20}, "seebeck_coefficient_at_that_power_factor_microvolt_per_K": {"300 K": -135, "600 K": -134, "900 K": -138}, "gap_of_these_bands_eV": 5.54}, "structure": {"cell": {"a": 5.659, "c": 27.115}, "sites": [["Mg", "3a", 0, 0, 0.0002], ["Al", "3a", 0, 0, 0.1186], ["Al", "3a", 0, 0, 0.3121], ["Al", "3a", 0, 0, 0.5], ["Al", "3a", 0, 0, 0.6207], ["Al", "9b", 0.1613, 0.8387, 0.8894], ["Al", "9b", 0.168, 0.832, 0.3964], ["O", "3a", 0, 0, 0.1873], ["O", "3a", 0, 0, 0.4343], ["O", "3a", 0, 0, 0.6873], ["O", "3a", 0, 0, 0.9275], ["O", "9b", 0.1542, 0.8458, 0.2675], ["O", "9b", 0.1654, 0.8346, 0.7625], ["O", "9b", 0.1659, 0.8341, 0.5236], ["O", "9b", 0.1871, 0.8129, 0.0214]], "relaxed_in": "r²SCAN", "starting_structure": "a calculated one from the Materials Project"}, "ground_state": {"method": "r²SCAN", "program": "dft", "energy_above_hull_meV_per_atom": 30, "magnetic_order": "none"}, "notes_on_the_results": {"notes": ["The bands have a gap of 5.54 eV, against a gap of 5.54 eV without spin–orbit coupling.", "Within 0.3 eV of their bottom, the conduction bands have minima at Γ (one valley).", "The sums count the calculated bands' states within 1.2 eV of the band edges, with BoltzTraP2's limit on the Fermi function's argument (fd._FD_XMAX) set to 60. For the second set, our script finds the mean squared velocity at each energy in bins of 0.005 meV, on up to eight randomly shifted k-meshes.", "BoltzTraP2 interpolated the bands from 214 k-points that symmetry leaves distinct, and misses further points near the edges by about 1 meV. The crystal's lattice planes lie up to 9.0 Å apart, so each k-point near a band edge was put on a line of 16 across the zone, at right angles to those planes. As a check, the sums were repeated with lines of half as many, and with a Fourier series that is smoother from one line to the next, each time with other random shifts. That changes the given tables of Seebeck coefficients and conductivities by 1% or less, with a coefficient's size taken as at least 86 μV/K and at most 500.", "A null Seebeck coefficient at one doping is where the Fermi level would lie over 0.5 eV beyond the gap, which wasn't calculated."]}, "run_times": {"this_property": ["r²SCAN+SOC single point with band energies, 4 runs (27 atoms, 32 k-points): from 18 s (bands at 16 k-points) to 3.3 min (bands at 154 k-points) on 16 vCPUs, summing to 4.7 min.", "BoltzTraP2, band interpolation and Boltzmann transport, 3 runs (27 atoms, 18 bands): from 25 s (150 irreducible k-points) to 26 s (214 irreducible k-points) on 4 vCPUs (AMD EPYC), summing to 76 s.", "BoltzTraP2, band interpolation and search for valleys (27 atoms, 18 bands, 66 irreducible k-points): 3 s on 4 vCPUs (AMD EPYC).", "Together these used 80 vCPU-minutes."]}}